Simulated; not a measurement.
{"formula": "TlNiF6", "space_group": "P-1", "property": "refractive index and optical absorption", "method": {"name": "r²SCAN+U by independent particles, moved to HSE06's gap, without excitons, local fields, phonons or spin–orbit coupling", "program": "dft", "known_error": "We have no test on magnets, and in our tests on 54 other crystals with direct gaps over 1.2 eV, it missed the refractive index measured below the gap by 3% on average."}, "notes": ["The onsets share the error of HSE06's gap. In our tests on 44 magnetic insulators of 3d metals, HSE06 missed the measured gap, mostly an edge of absorption, by 0.7 eV on average, and was usually too wide.", "Coordinates of k are in the reciprocal axes of the conventional cell.", "The remaining notes are on the crystal's structure and ground state.", "In our tests on five chlorides and bromides, the gap in r²SCAN with a U was up to 1.5 eV too narrow. We have tested no fluoride, whose gap may be several eV too narrow.", "r²SCAN+U can choose the wrong magnetic order, or give one to a crystal that really has none."], "caution": "Some of these results are doubtful; see the notes after them.", "values": {"refractive_index_at_long_wavelengths": 1.74, "electronic_permittivity": 3.04, "refractive_index_at_589_nm": 1.8, "refractive_index_at_589_nm_by_polarisation": {"at 53° from b": 1.7, "at 42° from a": 1.83, "at 22° from c": 1.87}, "birefringence_at_long_wavelengths": 0.139, "birefringence_at_589_nm": 0.162, "abbe_number": 14, "onset_of_direct_absorption_at_1_per_μm_eV": 3.09, "onset_above_band_gap_eV": 0.31, "onset_of_direct_absorption_at_10_per_μm_eV": 3.16, "direct_absorption_at_589_nm_per_μm": 0, "efficiency_of_an_ideal_solar_cell_0.5_μm_thick_by_direct_absorption_percent": 2.5}, "structure": {"cell": {"a": 4.926, "b": 5.017, "c": 5.409, "alpha": 65.55, "beta": 63.81, "gamma": 62.56}, "sites": [["Tl", "1a", 0, 0, 0], ["Ni", "1h", 0.5, 0.5, 0.5], ["F", "2i", 0.1258, 0.4307, 0.7305], ["F", "2i", 0.2676, 0.8918, 0.2592], ["F", "2i", 0.4424, 0.7192, 0.7244]], "relaxed_in": "r²SCAN+U (U = 2.4 eV on Ni)", "starting_structure": "a calculated one from the Alexandria database"}, "ground_state": {"method": "r²SCAN+U", "program": "dft", "energy_above_hull_meV_per_atom": 22, "magnetic_order": "ferromagnetic", "kind_of_order_is_decided_in_this_method": false}, "notes_on_the_results": {"notes": ["Every transition is moved up by 1.65 eV, which makes the least direct gap 3.09 eV, as in HSE06. The band gap in HSE06 is 2.78 eV, and without phonons nothing is absorbed between the two.", "The transition across r²SCAN+U's least direct gap, at a point near k = (0.26, 0.18, −0.09), is weak: its Kane energy 2|p|²/m is 0.05 eV, as a mean over polarisations. No transition at that point up to 3.0 eV higher has a mean Kane energy of 1 eV. But absorption is strong just above that gap, so the transition across the least direct gap doesn't describe the edge.", "The polarisations' onsets lie close together: their spread, from where one reaches 1 per μm to where all do, is 0.01 eV.", "Up to 10 eV, the mean ε₂, smoothed by 0.1 eV, has peaks of 1.0 at 3.2 eV, 1.4 at 4.7 eV, 3.8 at 6.3 eV and 2.9 at 7.8 eV.", "Sunlight (AM1.5G) offers 3.3 mA/cm² above the band gap of 2.78 eV, of which a film 500 nm thick on a mirror, with no reflection at its front, absorbs 1.1 by direct transitions. With only the radiative loss of a perfect absorber with that gap, a film's efficiency would be 2.5%. With so indirect a gap a real film also absorbs with a phonon's help, as silicon does, and could be far more efficient. That is as uncertain as the absorption near the edge.", "The shift exceeds the gap that it corrects, so the strength of the absorption near the edge is uncertain. Where that absorption is strong, the index is uncertain too, even at long wavelengths. In a magnet one shift for all transitions is crude, and those within an ion's own shell, which colour many such crystals, are missing. If p, d or f levels of Tl form a band edge, spin–orbit coupling mixes them, which can brighten a weak or forbidden transition, though not one that parity forbids.", "The remaining notes are on the crystal's structure and ground state.", "The magnetic order is undecided, since the lowest states are too close to rank with confidence.", "The gap depends on the order: in r²SCAN+U and on the same k-points, another state, with opposed spins and no net moment, has a gap that is 0.21 eV wider."]}, "run_times": {"this_property": ["HSE06 single point with band energies (8 atoms, 80 k-points, bands at 7 k-points, spin-polarised): 36 s on 16 vCPUs (Intel Xeon).", "r²SCAN+U single point with independent-particle optics (8 atoms, 480 k-points, 66 bands, k·p interpolation between the k-points, spin-polarised): 46 s on 16 vCPUs (Intel Xeon).", "r²SCAN+U single point with independent-particle optics (8 atoms, 480 k-points, 1 k-point for the optics, 16 empty bands, spin-polarised): 2.1 min on 16 vCPUs (Intel Xeon).", "Together these used 56 vCPU-minutes."]}}